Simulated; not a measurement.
{"formula": "CsRbRuO4", "space_group": "P2_1/m", "property": "band gap", "method": {"name": "HSE06, without phonons or spin–orbit coupling", "program": "dft", "known_error": "In our one test on a magnet of a 4d or 5d metal HSE06's gap was about 2 eV wider than the measured one, and in 44 magnetic insulators of 3d metals it missed by 0.7 eV on average."}, "notes": ["Whether the gap is direct is judged in the zone of the magnetic cell, which is twice as large as the crystal's primitive cell and folds its bands.", "Excitations within a partly filled d shell can absorb light far below this gap.", "An atomic sphere holds only a third to three quarters of a 4d or 5d ion's spin.", "The remaining notes are on the crystal's structure and ground state.", "r²SCAN can choose the wrong magnetic order, or give one to a crystal that really has none."], "caution": "The crystal's structure or ground state is in some doubt; see the notes after the results.", "structure": {"cell": {"a": 5.786, "b": 6.291, "c": 8.424, "beta": 106.17}, "sites": [["Cs", "2e", 0.1581, 0.25, 0.1243], ["Rb", "2e", 0.792, 0.25, 0.4852], ["Ru", "2e", 0.4006, 0.25, 0.7448], ["O", "2e", 0.3086, 0.25, 0.5219], ["O", "2e", 0.7188, 0.25, 0.8047], ["O", "4f", 0.276, 0.0172, 0.8038]], "relaxed_in": "r²SCAN", "starting_structure": "a calculated one from the Alexandria database"}, "values": {"band_gap_eV": 2.71, "gap_type": "indirect, but nearly direct", "least_direct_gap_eV": 2.74, "sizes_of_the_largest_moments_within_atomic_spheres_μB": {"Ru": 0.83, "O": 0.18}}, "ground_state": {"method": "r²SCAN", "program": "dft", "energy_above_hull_meV_per_atom": 19, "band_gap_eV": 1.38, "magnetic_order": "antiferromagnetic"}, "notes_on_the_results": {"notes": ["The remaining notes are on the crystal's structure and ground state.", "The ground state leaves out spin–orbit coupling, which is strong on Ru, and can change or remove the moments, and with them the order and any gap."]}, "run_times": {"this_property": ["HSE06 single point with band energies (28 atoms, 12 k-points, bands at 8 k-points, spin-polarised): 99 s on 16 vCPUs (Intel Xeon)."]}}